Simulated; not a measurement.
{"formula": "Na4IrO4", "space_group": "I4/m", "property": "magnetocrystalline anisotropy and orbital moments", "method": {"name": "r²SCAN with spin–orbit coupling", "program": "dft", "known_error": "Our tests hardly cover such a crystal, and so don't give its error."}, "notes": ["These values belong to the calculated collinear order, which may well not be the real one, and another order would have others.", "With 4d and 5d ions we have set three insulators against measurements, whose sizes are uncertain by a factor of two or three. For SrRu₂O₆ and NaOsO₃ r²SCAN gave the measured easy axis, but a smaller size, by up to about five times, or fifteen with canting left out. For (NH₄)₂ReF₆, with rubidium standing in for its ammonium, it gave about twice the size that a powder's susceptibility suggests, and the other sign.", "The finest k-mesh has 128 points, with a smearing of 0.05 eV.", "The anisotropy is for 0 K, and includes the dipolar energy.", "The remaining notes are on the crystal's structure and ground state.", "With spin–orbit coupling a gap in r²SCAN is usually too narrow, so it needn't be nearer the real one than the gap without.", "The magnetic orders were compared without spin–orbit coupling, which is strong on Ir, and can change which is lowest.", "r²SCAN can choose the wrong magnetic order, or give one to a crystal that really has none."], "caution": "Some of these results are doubtful; see the notes after them.", "values": {"anisotropy_constant_MJ_per_m3": 20.1, "anisotropy_energy_meV_per_magnetic_atom": 15, "easy_axis": "c", "direction_is_clear_of_the_known_error": null}, "structure": {"cell": {"a": 7.105, "c": 4.703}, "sites": [["Na", "8h", 0.1966, 0.4085, 0], ["Ir", "2a", 0, 0, 0], ["O", "8h", 0.0846, 0.7441, 0]], "relaxed_in": "r²SCAN", "starting_structure": "a calculated one from the Materials Project"}, "ground_state": {"method": "r²SCAN", "program": "dft", "energy_above_hull_meV_per_atom": 0, "magnetic_order": "antiferromagnetic"}, "notes_on_the_results": {"notes": ["In the calculated order, spins are parallel out to 4.70 Å, and opposed in all of the Ir–Ir pairs at 5.55 Å and in none at 7.11 Å. The real crystal's pattern can be another.", "These values may be far off, even in sign, since it is an insulator whose Ir has 4 of one spin's d orbitals, and 1 of the other's, over 80% full.", "The anisotropy is from self-consistent runs with spin–orbit coupling, since second variation fails for it. In r²SCAN, without the coupling, the spin moments within atomic spheres are Ir ±1.17, O ±0.28 μB. Without spin–orbit coupling, and on a rough k-mesh, the gap is about 1.1 eV. With the coupling, the narrowest in the self-consistent runs is 0.96 eV.", "The easy axis comes out as c. Spins at right angles to it, along a, cost 14.92 meV per magnetic atom more, so K = 20.13 MJ/m³.", "No orbital moments are given, since they come from second variation, which fails for this crystal.", "The remaining notes are on the crystal's structure and ground state.", "Learned potentials relaxed some other structures of this formula and put them higher, and DFT didn't calculate them, so one may still be lower.", "Without a U, the gap in r²SCAN of a compound with moments on an open d shell can be several times too narrow."]}, "run_times": {"this_property": ["r²SCAN single point with force-theorem magnetic anisotropy, stopped by an error (18 atoms, 54 k-points, spin-polarised): 16 s on 16 vCPUs (AMD EPYC).", "r²SCAN single point (18 atoms, 54 k-points, spin-polarised): 13 s on 4 vCPUs (AMD EPYC).", "pymatgen, Ewald sums of magnetic dipoles: 1 s on 4 vCPUs (AMD EPYC).", "r²SCAN+SOC single point, 6 runs (18 atoms): from 26 s (54 k-points) to 91 s (128 k-points) on 16 vCPUs (AMD EPYC), summing to 5.4 min.", "Together these used 92 vCPU-minutes."]}}